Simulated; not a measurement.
{"formula": "InGa7As8", "space_group": "F-43m", "property": "point defect", "of": {"defect": "Si on Ga's site", "site": ["Ga", "24g", 0.0001, 0.25, 0.25]}, "method": {"name": "DD-RSH-CAM supercell at one k-point, with the atoms held where r²SCAN left them after a search in PBEsol, and corrected for its size", "program": "VASP 6.6.1, with our DFT code for the band gap and the permittivities, and pydefect 0.10.1 for the correction", "known_error": "Seventeen donors' levels were 0.19 eV from measured ones on average, but the six deeper than 0.1 eV were 0.4 off and the worst 1.7."}, "notes": ["A DX centre isn't ruled out, since the search has missed that deep state of charge −1 in other such donors. Only the nearest neighbours are listed, so longer bonds may be left out.", "A shallow level's depth isn't the hybrid's own, since the model takes its mass and permittivity from the study in r²SCAN."], "caution": "Some of these results are doubtful; see the notes after them.", "values": {"host_band_gap_eV": 1.19, "stable_charges": [1, 0], "further_charges_may_be_stable": true, "transition_levels": [{"charges": "+1/0", "above_valence_band_eV": 1.19, "below_conduction_band_eV": 0.0, "kind": "shallow donor"}]}, "structure": {"cell": {"a": 11.448}, "sites": [["In", "4a", 0, 0, 0], ["Ga", "4b", 0.5, 0.5, 0.5], ["Ga", "24g", 0.0001, 0.25, 0.25], ["As", "16e", 0.1298, 0.1298, 0.1298], ["As", "16e", 0.625, 0.625, 0.625]], "relaxed_in": "r²SCAN", "starting_structure": "an ordered model of a disordered alloy, made by putting other elements into a structure from the Materials Project or the Crystallography Open Database and relaxing it with the learned potential PET-OMat"}, "ground_state": {"method": "r²SCAN", "program": "our DFT code", "energy_above_hull_meV_per_atom": 14, "magnetic_order": "none"}, "notes_on_the_results": {"notes": ["Charges from +1 to −1 were calculated, in a supercell of 64 atoms whose images lie 11.4 Å apart. There, at one mean-value k-point, away from Γ, VASP relaxed eleven defect structures with PBEsol, and then, with r²SCAN, the best at each charge that the defect held. A relaxation stops, often at its first step in the second functional, once it is predicted to gain under 4 meV more in the first or 8 meV in the second, and that gain is counted. One that runs out of steps may have up to 50 meV left. The size correction (after Kumagai and Oba) uses a static permittivity of 14.1. Of two sites it is on the one that is lowest at a charge of +1, by 0.09 eV in PBEsol. Its other charges were started only there, and on another site its levels may differ.", "VASP then ran DD-RSH-CAM on two of the defect's structures and on the perfect cell, with the atoms held. Those are the states that were stable in r²SCAN or might become so, and the hybrid hasn't tested any other charge. The valence-band top is the perfect cell's highest level, moved by r²SCAN's step from its k-point to the true top, and the gap of 1.2 eV is DD-RSH-CAM's by our DFT code. DD-RSH-CAM's share of exact exchange falls from 100% at short range to 8% at long range, which is the inverse of the crystal's electronic permittivity, and is half way between at 0.4 Å.", "As the Fermi level rises through the gap, the defect's charge goes from +1 to 0. (+1/0) is shallow: no deeper state of its electron was found, and a hydrogen-like model with a calculated band mass of 0.069 free-electron masses binds it by under 0.01 eV. No negative state was found to be stable in the gap.", "Counting from the valence-band top, the study from r²SCAN's energies, in HSE06's gap of 1.1 eV, has (+1/0) shallow, under 0.01 eV from the conduction-band bottom by a hydrogen-like model.", "At a charge of +1, it has 4 As at 2.39 to 2.42 Å, where Ga had 4 As at 2.45 to 2.48 Å.", "In DD-RSH-CAM some of the charge is in a band at a charge of 0, so that state is left out.", "These further numbers aren't settled. A state at a charge of 0 isn't counted, since some of the charge is in a band. If it is counted, then by DD-RSH-CAM's own states, at +1 and 0, (+1/0) lies 0.30 eV inside the conduction band. The energy of so spread an electron depends on the cell. At its one k-point, the perfect crystal's lowest empty level lies 0.67 eV above the conduction-band bottom, and the electron gains up to 0.14 eV by exchange with itself.", "The remaining notes are on the crystal's structure and ground state.", "At its size, the gap in r²SCAN is typically 20 to 40% too narrow, by our tests, and can be under half the real one."]}, "run_times": {"this_property": ["Our DFT code, r²SCAN DFPT permittivity and Born charges with their ground state (16 atoms, 5×5×5 k-mesh, 5×5×5 k-mesh for the density and further k-points of its own for the field's response): 60 s on 16 vCPUs (AMD EPYC).", "Our DFT code, RPA@r²SCAN dielectric matrix at one q-point with its ground state (16 atoms, 1 k-point, 1,565 empty bands, 150 eV screening cutoff): 25 s on 16 vCPUs (AMD EPYC).", "Our DFT code, DD-RSH-CAM single point (16 atoms, 4×4×4 k-mesh): 1.9 min on 16 vCPUs (AMD EPYC).", "Our DFT code, r²SCAN single point (16 atoms, 3×3×3 k-mesh): 6 s on 4 vCPUs (AMD EPYC).", "Our DFT code, HSE06 single point (16 atoms, 4×4×4 k-mesh): 68 s on 16 vCPUs (AMD EPYC).", "Our DFT code, r²SCAN single point with band energies (16 atoms, 4×4×4 k-mesh, bands at 4 k-points): 10 s on 4 vCPUs (AMD EPYC).", "Our DFT code, r²SCAN DFPT Γ-point phonons, permittivity and Born charges with their ground state (16 atoms, 5×5×5 k-mesh, 5×5×5 k-mesh for the density and further k-points of its own for the field's response): 1.9 min on 16 vCPUs (AMD EPYC).", "pydefect, finite-size charge corrections, 11 runs: 2 to 4 s each on 4 vCPUs (AMD EPYC), summing to 31 s.", "Its runs, timed or not, include those on the perfect crystal, and the semilocal search for the defect's structures."]}}